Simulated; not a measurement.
{"formula": "AuSn4", "space_group": "Ccce", "property": "dilute substitutional solute", "of": {"solute": "Ir"}, "method": {"name": "r²SCAN supercell, relaxed in a fixed cell and corrected for its strain", "program": "dft", "known_error": "In pure non-magnetic metals, plain r²SCAN missed 22 measured heats of solution by 0.13 eV on average and up to 0.5, 32 changes of volume by 0.6 Å³ and up to 3.8, with transition metals' the worst, and 18 bindings with a vacancy by 0.07 eV and up to 0.2, and all three heats at saturation were 0.3 to 0.7 eV too high; no compound was checked."}, "notes": ["One atom of Ir took the place of one of Au or Sn in a supercell of 60 atoms that repeats every 11.9 Å, and the atoms were relaxed in the fixed cell. Each of two unlike sites was calculated.", "The values leave out spin–orbit coupling.", "The remaining notes are on the crystal's structure and ground state.", "r²SCAN puts grey tin, the reference for Sn, about 0.1 eV per atom too far below white tin, the metal (against the real difference in Mehl et al., arXiv:2010.07168). So a metal's formation energy can be about 0.1 eV too high for each Sn atom, as our fit to measured intermetallics also finds, with a wide scatter. That changes its energy above the hull only where elemental Sn is a competing phase."], "structure": {"origin_choice": 2, "cell": {"a": 6.577, "b": 11.853, "c": 6.538}, "sites": [["Au", "4a", 0, 0.25, 0.25], ["Sn", "16i", 0.1647, 0.1194, 0.5852]], "relaxed_in": "r²SCAN", "starting_structure": "a measured one from the Crystallography Open Database"}, "values": {"replaces": "Au", "heat_of_solution_from_its_element_eV": -1.25, "chemical_potential_of_the_replaced_atom_for_that_heat_from_its_element_eV": -0.29, "heat_of_solution_at_saturation_eV": -0.35, "change_of_volume_Å3_per_solute_atom": -10.6}, "ground_state": {"method": "r²SCAN", "program": "dft", "energy_above_hull_meV_per_atom": 85, "magnetic_order": "none"}, "notes_on_the_results": {"notes": ["Its heat of solution on Au is −1.25 eV, counted from fcc Ir (space group Fm-3m), so dissolving it gives off heat. By these energies the host lies above a mixture of other phases, and so can't grow in equilibrium. The conditions that those would set stand in for its growth, with a chemical potential, counted from the element at 0 K, of −0.29 eV for Au. The heat would be 0.21 eV on Sn. At saturation the heat on Au is −0.35 eV, with chemical potentials, counted from the elements at 0 K, of −0.89 eV for Ir and −0.29 eV for Au, in equilibrium with elemental Sn, solid Au₂Sn₃ from our own calculations and solid IrSn₂ from the Materials Project. That heat depends on how stable solid Au₂Sn₃ really is, for which only a predicted structure was used. With little or no cost even then, it may dissolve far beyond the dilute limit, or form a compound that isn't listed. The host lies 85 meV per atom above its competing phases of other formulas, and is taken as level with them for the chemical potentials, which is a convention: setting them by the host and some of those phases could move a heat by many times that much.", "With the Ir on Au, relaxing moves the nearest atoms: 8 Sn by 0.13 Å inwards. The Ir stays on the site, and as nearest neighbours has 8 Sn at 2.77 Å. By the cell's stress and the host's bulk modulus, each atom of Ir would shrink the crystal by 10.6 Å³, or 42% of a mean atom's volume. The Ir has next to no moment.", "On Sn the Ir would change the volume by −5.1 Å³, ends 1.28 Å off the site, and has 5 Sn at 2.58 to 2.71 Å and 2 Au at 2.97 Å.", "No site between the atoms was calculated. Each cell was relaxed again after the Ir had been pushed 0.3 Å off its place, so that no symmetry could hold it. That gained no more than 0.02 eV. A lower form may still have been missed. Zero-point motion and the entropy of vibrations are left out.", "The remaining notes are on the crystal's structure and ground state.", "The crystal's relaxation began in space group Aea2 with 10 atoms in the primitive cell, and ended within 0.03 Å of the higher symmetry of space group Ccce."]}, "run_times": {"this_property": ["Choice of a supercell: 2 s on 16 vCPUs (Intel Xeon).", "r²SCAN single point, 7 runs: from 13 s (10 atoms, 750 k-points) to 7.0 min (60 atoms, 5×5×5 k-mesh) on 16 vCPUs (AMD EPYC), summing to 15 min.", "r²SCAN relaxation in a fixed cell, 6 runs (60 atoms, 16 k-points): from 75 s (4 steps) to 5.1 min (12 steps) on 16 vCPUs (AMD EPYC), summing to 16 min.", "Together these used 8.1 vCPU-hours.", "Its runs, timed or not, include those on the perfect crystal, but not any shared ones behind its elements' energies and its competing phases."]}}